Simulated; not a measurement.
{"formula": "Ti2Mn3Ge", "space_group": "P6_3/mmc", "property": "electric field gradients and quadrupole couplings", "method": {"name": "r²SCAN", "program": "dft", "known_error": "In our tests on 74 crystals, none a known magnet or with a U, 83 quadrupole couplings lay typically 10% from the measured ones, but small ones can be far off, and in four salts with nearly degenerate d orbitals Fe's Mössbauer splittings were mostly 1.6 to 3 times too large."}, "notes": ["The gradients are for atoms at rest. Vzz is the tensor's principal value of largest size. A coupling is the size of eQVzz/h, for the isotope's tabulated quadrupole moment Q (Stone, IAEA, INDC(NDS)-0833, 2021).", "The remaining notes are on the crystal's structure and ground state.", "r²SCAN can give a metal moments that are too large, or that the real one lacks, and can choose the wrong order."], "caution": "Some of these results are doubtful; see the notes after them.", "values": {"sites": {"Ti": {"Vzz_1e21_V_per_m2": -1.52, "asymmetry": 0.58, "isotope": "49Ti", "quadrupole_coupling_size_MHz": 9.07, "highest_NQR_line_MHz": 1.87}, "Mn": {"Vzz_1e21_V_per_m2": -3.62, "asymmetry": 0.61, "Vzz_axis": "at right angles to c", "isotope": "55Mn", "quadrupole_coupling_size_MHz": 28.9, "highest_NQR_line_MHz": 8.15}, "Ge": {"Vzz_1e21_V_per_m2": -6.02, "asymmetry": 0.53, "isotope": "73Ge", "quadrupole_coupling_size_MHz": 28.5, "highest_NQR_line_MHz": 4.64}}}, "structure": {"cell": {"a": 4.918, "c": 8.116}, "sites": [["Ti", "4f", "1/3", "2/3", 0.0634], ["Mn", "6h", 0.8271, 0.6542, 0.25], ["Ge", "2a", 0, 0, 0]], "relaxed_in": "r²SCAN", "starting_structure": "a calculated one from the Alexandria database"}, "ground_state": {"method": "r²SCAN", "program": "dft", "energy_above_hull_meV_per_atom": 59, "magnetic_order": "ferrimagnetic", "kind_of_order_is_decided_in_this_method": false}, "notes_on_the_results": {"notes": ["By Löwdin's projections, Mn's d orbitals hold 5.80 electrons, and dxy + dx²−y² − (dxz + dyz)/2 − dz² is −0.13, with z along the axis of Vzz. These counts move charge from anions to cations, so they compare only between sites with like neighbours, and to about 0.03 electron. A positive imbalance makes Vzz more positive, but uneven p orbitals, which aren't counted, often outweigh it.", "At Ti and Ge, a coarser mesh of k-points may change the gradient by up to a quarter, or by 0.04 × 10²¹ V/m² where it is small.", "The gradients are those of the magnetic state, whose order, uneven filling of the orbitals or slight distortion can give a site a gradient or an asymmetry that the structure's symmetry forbids. Where it makes a site's atoms differ, the largest is given. Vzz runs from −3.62 to −2.37 at Mn. An NQR line leaves out the hyperfine field of that order, which would split it.", "The remaining notes are on the crystal's structure and ground state.", "The magnetic order is undecided, since the runs disagree on how the lowest states rank.", "In its magnetic order, a distortion strains the crystal by up to 2.0% and shifts atoms by up to 0.04 Å, which is averaged out in the structure that is given."]}, "run_times": {"this_property": ["r²SCAN single point with electric field gradients, 2 runs (12 atoms, spin-polarised): 45 s (480 k-points) and 99 s (1,080 k-points) on 16 vCPUs (AMD EPYC).", "r²SCAN single point (12 atoms, 480 k-points, spin-polarised): 54 s on 16 vCPUs (AMD EPYC).", "Together these used 53 vCPU-minutes."]}}